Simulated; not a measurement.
{"formula": "Np2Au3Al4Si2", "space_group": "Cmmm", "property": "magnetic ground state among collinear orders", "method": {"name": "r²SCAN", "program": "dft", "known_error": "On compounds of Ce, Yb and the actinides in our tests, it told rightly whether a magnet has a net moment or is an antiferromagnet in 29 of 41, and gave moments to 30 of 43 that have no magnetic order."}, "notes": ["The moments are spins alone, and a site's is that within a sphere whose radius is about 0.4 of its atom's shortest bond.", "The values with spin–orbit coupling rest on a further run, with no atom moved and the spins started along c. All the others leave it out. A small change in an actinide's spin doesn't show that the coupling matters little.", "The polarisation is averaged over about 0.1 eV.", "A partly filled 5f shell has several states in r²SCAN, and a calculation can end in one that is up to 0.1 eV per atom above the lowest, with another gap and another ranking of the magnetic orders. In our tests, r²SCAN's volumes for metals with moments on uranium, plutonium or americium ran from 6% too small to 15% too large.", "The moments on neptunium are the spins alone, without the orbital moment, which opposes the spin and is usually as large or larger. The real moments on neptunium, and their order, may be quite different, and in many such metals they vanish.", "DFT can miss strong correlation in the 5f bands of neptunium, so the real states at the Fermi level may be quite different.", "r²SCAN can give a metal moments that are too large, or that the real one lacks, and can choose the wrong order."], "caution": "Some of these results are doubtful; see the notes after them.", "values": {"magnetic_order": "ferromagnetic", "kind_of_order_is_decided_in_this_method": false, "net_moment_μB_per_formula_unit": 8.24, "magnetisation_T": 0.45, "site_moments_μB": {"Np": 3.77, "Si": -0.04}, "spin_polarisation_at_fermi_level_percent": 10, "with_spin_orbit": {"sizes_of_spin_moments_μB": {"Np": 3.58}, "net_spin_moment_μB_per_formula_unit": 7.83}, "without_it_on_the_same_k_points": {"sizes_of_spin_moments_μB": {"Np": 3.76}, "net_spin_moment_μB_per_formula_unit": 8.17}, "list_of_orders_from_another_structure_or_filling": [{"order": "spins opposed in half of the Np–Np pairs at 3.95 Å, none at 4.23 Å and all at 8.65 Å", "energy_meV_per_magnetic_atom": -151}, {"order": "spins opposed in half of the Np–Np pairs at 3.95 Å, none at 4.23 Å and none at 8.65 Å", "energy_meV_per_magnetic_atom": -149}, {"order": "spins opposed in none of the Np–Np pairs at 3.95 Å, all at 4.23 Å and all at 8.65 Å", "energy_meV_per_magnetic_atom": -32}, {"order": "spins opposed in none of the Np–Np pairs at 3.95 Å, all at 4.23 Å and none at 8.65 Å", "energy_meV_per_magnetic_atom": -30}, {"order": "spins opposed in all of the Np–Np pairs at 3.95 Å, all at 4.23 Å and none at 8.65 Å", "energy_meV_per_magnetic_atom": -26}, {"order": "parallel spins", "energy_meV_per_magnetic_atom": 0}]}, "structure": {"cell": {"a": 4.237, "b": 23.865, "c": 4.234}, "sites": [["Np", "4i", 0, 0.1794, 0], ["Au", "2a", 0, 0, 0], ["Au", "4j", 0, 0.3764, 0.5], ["Al", "4i", 0, 0.4373, 0], ["Al", "4j", 0, 0.0628, 0.5], ["Si", "4j", 0, 0.2741, 0.5]], "relaxed_in": "r²SCAN", "starting_structure": "a guess, made by putting other elements into another crystal's structure, and relaxing or resizing it with learned potentials"}, "ground_state": {"method": "r²SCAN", "program": "dft", "energy_above_hull_meV_per_atom": 0}, "notes_on_the_results": {"notes": ["Spin–orbit coupling's changes are from two runs, with it and without it. The run without it is a repeat with damped mixing, since a first one ended in another state. The run with it is a repeat by direct minimisation, since a first one ended in another state. The run without it has the ground state's energy to within 3 meV per atom, and no repeat with it ended clearly lower, though a few starts can't rule out a lower state.", "By their coarse meshes of k-points, the list's energies can be several meV off.", "The magnetic order is undecided, since an order that lay near or below parallel spins in rougher runs has no final run on this structure. The values are for the lowest that has one.", "This is the lowest state found from 12 collinear starts. The list's distances and energies, per Np, are from rougher runs with fewer k-points, on the structure to which parallel spins first relaxed. With the full k-points, the best other state lies 5.8 meV per Np higher. Relaxing the crystal in its magnetic order failed or led to another order, so its structure is not its own minimum. The list leaves out further states, from −23 up.", "Parallel spins gain 157 meV per Np by a distortion that changes the crystal's symmetry, to which an opposed order led. Much of that gain may come from another filling of the f orbitals, and not from the atoms' moves.", "A distortion to a lower symmetry strains the crystal by up to 0.3% and shifts atoms by up to 0.02 Å, which is averaged out in the structure that is given.", "Another order, which lay 32 meV per Np below parallel spins in the rougher runs, has no final run on this state's structure. So their lead may be smaller.", "The list is from before parallel spins gained 157 meV per Np, so its differences hold much of that gain, and aren't couplings of the spins."]}}